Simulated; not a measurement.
{"formula": "CuNi5Br12", "space_group": "C2/m", "property": "magnetic ground state among collinear orders", "method": {"name": "r²SCAN+U+rVV10 (U = 3 eV on Cu and 2.4 eV on Ni)", "program": "dft", "known_error": "On oxides and halides with a U in our tests, it told rightly whether a magnet has a net moment or is an antiferromagnet in 158 of 184, missed measured ordered moments by 0.3 μB on average, and gave an order to 10 of 11 that really have none. Its competing phases and elements may have used any of our builds. Put on one zero, their energies agreed within 0.13 meV per atom in nine of ten, but about one magnetic run in fifty ended in another state."}, "notes": ["The moments are spins alone, and a site's is that within a sphere whose radius is about 0.4 of its atom's shortest bond.", "A label such as Ni1 counts that element's sites, in the structure's order.", "In our tests on five chlorides and bromides, the gap in r²SCAN with a U was up to 1.5 eV too narrow.", "Where Cu is beyond divalent, the gap and the moments can be false: r²SCAN with a U gave both to LaCuO₃, whose films are paramagnetic metals (Wang et al., arXiv:2504.07369, 2025)."], "caution": "Some of these results are doubtful; see the notes after them.", "structure": {"cell": {"a": 6.308, "b": 11.055, "c": 12.381, "beta": 99}, "sites": [["Cu", "2a", 0, 0, 0], ["Ni", "2d", 0, 0.5, 0.5], ["Ni", "4g", 0, 0.3305, 0], ["Ni", "4h", 0, 0.1665, 0.5], ["Br", "4i", 0.1302, 0, 0.383], ["Br", "4i", 0.2866, 0, 0.8869], ["Br", "8j", 0.1306, 0.3336, 0.3832], ["Br", "8j", 0.2112, 0.1706, 0.1197]], "relaxed_in": "r²SCAN+U+rVV10 (U = 3 eV on Cu and 2.4 eV on Ni)", "starting_structure": "a calculated one from the Alexandria database"}, "values": {"magnetic_order": "ferrimagnetic", "kind_of_order_is_decided_in_this_method": true, "net_moment_μB_per_formula_unit": 1.0, "magnetisation_T": 0.027, "site_moments_μB": {"Cu": -0.51, "Ni1": 1.62, "Ni2": -1.62, "Ni3": 1.62, "Br1": 0.14, "Br2": -0.18, "Br3": 0.14, "Br4": -0.13}, "list_of_orders": [{"order": "the ground state's order (spins opposed in none of the Ni2–Ni2 pairs at 3.62 Å, none of the Cu–Ni2 pairs at 3.66 Å and all of the Ni2–Ni3 pairs at 6.47 Å)", "energy_meV_per_magnetic_atom": -2.8}, {"order": "spins opposed in none of the Ni2–Ni2 pairs at 3.62 Å, none of the Cu–Ni2 pairs at 3.66 Å and half of the Ni2–Ni3 pairs at 6.47 Å", "energy_meV_per_magnetic_atom": -1.4}, {"order": "parallel spins", "energy_meV_per_magnetic_atom": 0}, {"order": "spins opposed in all of the Ni2–Ni2 pairs at 3.62 Å, 1/3 of the Cu–Ni2 pairs at 3.66 Å and all of the Ni2–Ni3 pairs at 6.47 Å", "energy_meV_per_magnetic_atom": 1.2}, {"order": "Cu opposed to Ni (spins opposed in none of the Ni2–Ni2 pairs at 3.62 Å, all of the Cu–Ni2 pairs at 3.66 Å and none of the Ni2–Ni3 pairs at 6.47 Å)", "energy_meV_per_magnetic_atom": 1.6}]}, "ground_state": {"method": "r²SCAN+U+rVV10", "program": "dft", "energy_above_hull_meV_per_atom": 11}, "notes_on_the_results": {"notes": ["By their coarse meshes of k-points, the list's energies can be several meV off.", "Spins are parallel out to 6.36 Å, and opposed in all of the Ni2–Ni3 pairs at 6.45 Å and in all of the Cu–Ni3 pairs at 6.46 Å.", "This is the lowest state found from 55 collinear starts. The list's distances and energies, per Cu or Ni atom, are from rougher runs with fewer k-points, on the structure relaxed from parallel spins. With the two compared states relaxed and with the full k-points, this state lies 2.8 meV per Cu or Ni atom below parallel spins. The list leaves out further states, from +1.1 up.", "The electrons with a U may settle in several states, and this is the lowest that a search found in this cell."]}}